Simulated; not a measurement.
{"formula": "K2Na4Ge2O7", "space_group": "P2_1", "property": "electric field gradients and quadrupole couplings", "method": {"name": "r²SCAN", "program": "dft", "known_error": "In our tests on 74 crystals, 83 quadrupole couplings of various elements lay typically 10% from the measured ones, and within 25% four times in five, though small ones can be far off."}, "notes": ["The gradients are for atoms at rest. Vzz is the tensor's principal value of largest size. A coupling is the size of eQVzz/h, for the isotope's tabulated quadrupole moment Q (Stone, IAEA, INDC(NDS)-0833, 2021). A site's number counts its element's sites in the structure's order.", "The remaining notes are on the crystal's structure and ground state.", "The gap in r²SCAN is typically 20 to 30% too narrow, by our tests."], "caution": "Some of these results are doubtful; see the notes after them.", "structure": {"cell": {"a": 5.981, "b": 29.154, "c": 5.982, "beta": 119.65}, "sites": [["K", "2a", 0.0188, 0, 0.2967], ["K", "2a", 0.1107, 0.3045, 0.3561], ["K", "2a", 0.1927, 0.6036, 0.5686], ["K", "2a", 0.4558, 0.3034, 0.0557], ["Na", "2a", 0.1661, 0.4219, 0.1281], ["Na", "2a", 0.1842, 0.1, 0.108], ["Na", "2a", 0.1998, 0.695, 0.9042], ["Na", "2a", 0.2219, 0.2014, 0.7086], ["Na", "2a", 0.2573, 0.9158, 0.7248], ["Na", "2a", 0.342, 0.5197, 0.3295], ["Na", "2a", 0.3617, 0.417, 0.7278], ["Na", "2a", 0.4052, 0.1949, 0.2995], ["Ge", "2a", 0.1864, 0.7546, 0.2968], ["Ge", "2a", 0.2365, 0.8661, 0.2995], ["Ge", "2a", 0.3219, 0.0091, 0.9367], ["Ge", "2a", 0.4513, 0.1104, 0.7669], ["O", "2a", 0.016, 0.9058, 0.2967], ["O", "2a", 0.0274, 0.9801, 0.7806], ["O", "2a", 0.0765, 0.2356, 0.9919], ["O", "2a", 0.1041, 0.8128, 0.3326], ["O", "2a", 0.1961, 0.7276, 0.5638], ["O", "2a", 0.2396, 0.5929, 0.1497], ["O", "2a", 0.2547, 0.8679, 0.0169], ["O", "2a", 0.2647, 0.0582, 0.7239], ["O", "2a", 0.2688, 0.139, 0.4732], ["O", "2a", 0.4177, 0.031, 0.2413], ["O", "2a", 0.446, 0.4733, 0.0712], ["O", "2a", 0.4503, 0.1445, 0.0087], ["O", "2a", 0.4592, 0.3748, 0.4302], ["O", "2a", 0.4749, 0.7495, 0.2927]], "relaxed_in": "r²SCAN", "starting_structure": "a calculated one from the Materials Project"}, "values": {"sites": {"K1": {"Vzz_1e21_V_per_m2": 2.76, "asymmetry": 0.98, "isotope": "39K", "quadrupole_coupling_size_MHz": 4.02, "highest_NQR_line_MHz": 2.31}, "K2": {"Vzz_1e21_V_per_m2": -1.31, "asymmetry": 0.37, "isotope": "39K", "quadrupole_coupling_size_MHz": 1.91, "highest_NQR_line_MHz": 0.978}, "K3": {"Vzz_1e21_V_per_m2": 3.71, "asymmetry": 0.54, "isotope": "39K", "quadrupole_coupling_size_MHz": 5.4, "highest_NQR_line_MHz": 2.83}, "K4": {"Vzz_1e21_V_per_m2": -2.04, "asymmetry": 0.96, "isotope": "39K", "quadrupole_coupling_size_MHz": 2.98, "highest_NQR_line_MHz": 1.7}, "Na1": {"Vzz_1e21_V_per_m2": 1.15, "asymmetry": 0.62, "Vzz_axis": "towards a neighbouring O", "isotope": "23Na", "quadrupole_coupling_size_MHz": 2.9, "highest_NQR_line_MHz": 1.54}, "Na2": {"Vzz_1e21_V_per_m2": -0.82, "asymmetry": 0.78, "Vzz_axis": "towards a neighbouring O", "isotope": "23Na", "quadrupole_coupling_size_MHz": 2.07, "highest_NQR_line_MHz": 1.13}, "Na3": {"Vzz_1e21_V_per_m2": 1.68, "asymmetry": 0.89, "Vzz_axis": "at 83° to its shortest bond (to O)", "isotope": "23Na", "quadrupole_coupling_size_MHz": 4.23, "highest_NQR_line_MHz": 2.38}, "Na4": {"Vzz_1e21_V_per_m2": -0.92, "asymmetry": 0.57, "Vzz_axis": "at 77° to its shortest bond (to O)", "isotope": "23Na", "quadrupole_coupling_size_MHz": 2.32, "highest_NQR_line_MHz": 1.22}, "Na5": {"Vzz_1e21_V_per_m2": 1.15, "asymmetry": 0.9, "Vzz_axis": "at 87° to its shortest bond (to O)", "isotope": "23Na", "quadrupole_coupling_size_MHz": 2.9, "highest_NQR_line_MHz": 1.64}, "Na6": {"Vzz_1e21_V_per_m2": 0.78, "asymmetry": 0.87, "Vzz_axis": "at 82° to its shortest bond (to O)", "isotope": "23Na", "quadrupole_coupling_size_MHz": 1.96, "highest_NQR_line_MHz": 1.09}, "Na7": {"Vzz_1e21_V_per_m2": 1.75, "asymmetry": 0.91, "Vzz_axis": "at 78° to its shortest bond (to O)", "isotope": "23Na", "quadrupole_coupling_size_MHz": 4.41, "highest_NQR_line_MHz": 2.49}, "Na8": {"Vzz_1e21_V_per_m2": 0.93, "asymmetry": 0.69, "Vzz_axis": "towards a neighbouring O", "isotope": "23Na", "quadrupole_coupling_size_MHz": 2.34, "highest_NQR_line_MHz": 1.26}, "Ge1": {"Vzz_1e21_V_per_m2": 7.85, "asymmetry": 0.13, "isotope": "73Ge", "quadrupole_coupling_size_MHz": 37.2, "highest_NQR_line_MHz": 6.19}, "Ge2": {"Vzz_1e21_V_per_m2": 7.18, "asymmetry": 0.15, "isotope": "73Ge", "quadrupole_coupling_size_MHz": 34.0, "highest_NQR_line_MHz": 5.66}, "Ge3": {"Vzz_1e21_V_per_m2": 9.63, "asymmetry": 0.48, "isotope": "73Ge", "quadrupole_coupling_size_MHz": 45.7, "highest_NQR_line_MHz": 7.46}, "Ge4": {"Vzz_1e21_V_per_m2": 9.4, "asymmetry": 0.54, "isotope": "73Ge", "quadrupole_coupling_size_MHz": 44.6, "highest_NQR_line_MHz": 7.25}, "O1": {"Vzz_1e21_V_per_m2": 8.56, "asymmetry": 0.09, "isotope": "17O", "quadrupole_coupling_size_MHz": 5.3, "highest_NQR_line_MHz": 1.59}, "O2": {"Vzz_1e21_V_per_m2": 9.2, "asymmetry": 0.08, "isotope": "17O", "quadrupole_coupling_size_MHz": 5.69, "highest_NQR_line_MHz": 1.71}, "O3": {"Vzz_1e21_V_per_m2": 8.46, "asymmetry": 0.03, "isotope": "17O", "quadrupole_coupling_size_MHz": 5.24, "highest_NQR_line_MHz": 1.57}, "O4": {"Vzz_1e21_V_per_m2": 9.09, "asymmetry": 0.62, "isotope": "17O", "quadrupole_coupling_size_MHz": 5.63, "highest_NQR_line_MHz": 1.59}, "O5": {"Vzz_1e21_V_per_m2": 8.41, "asymmetry": 0.1, "isotope": "17O", "quadrupole_coupling_size_MHz": 5.21, "highest_NQR_line_MHz": 1.56}, "O6": {"Vzz_1e21_V_per_m2": 8.84, "asymmetry": 0.11, "isotope": "17O", "quadrupole_coupling_size_MHz": 5.48, "highest_NQR_line_MHz": 1.64}, "O7": {"Vzz_1e21_V_per_m2": 8.64, "asymmetry": 0.1, "isotope": "17O", "quadrupole_coupling_size_MHz": 5.35, "highest_NQR_line_MHz": 1.6}, "O8": {"Vzz_1e21_V_per_m2": 9.72, "asymmetry": 0.39, "isotope": "17O", "quadrupole_coupling_size_MHz": 6.02, "highest_NQR_line_MHz": 1.75}, "O9": {"Vzz_1e21_V_per_m2": 9.38, "asymmetry": 0.11, "isotope": "17O", "quadrupole_coupling_size_MHz": 5.81, "highest_NQR_line_MHz": 1.74}, "O10": {"Vzz_1e21_V_per_m2": 8.88, "asymmetry": 0.04, "isotope": "17O", "quadrupole_coupling_size_MHz": 5.5, "highest_NQR_line_MHz": 1.65}, "O11": {"Vzz_1e21_V_per_m2": 8.53, "asymmetry": 0.3, "isotope": "17O", "quadrupole_coupling_size_MHz": 5.28, "highest_NQR_line_MHz": 1.56}, "O12": {"Vzz_1e21_V_per_m2": 8.82, "asymmetry": 0.26, "isotope": "17O", "quadrupole_coupling_size_MHz": 5.46, "highest_NQR_line_MHz": 1.62}, "O13": {"Vzz_1e21_V_per_m2": 8.32, "asymmetry": 0.16, "isotope": "17O", "quadrupole_coupling_size_MHz": 5.15, "highest_NQR_line_MHz": 1.54}, "O14": {"Vzz_1e21_V_per_m2": 8.82, "asymmetry": 0.07, "isotope": "17O", "quadrupole_coupling_size_MHz": 5.46, "highest_NQR_line_MHz": 1.64}}}, "ground_state": {"method": "r²SCAN", "program": "dft", "energy_above_hull_meV_per_atom": 2, "magnetic_order": "none"}, "notes_on_the_results": {"notes": ["Where the asymmetry is near 1, Vzz's sign and axis say little."]}, "run_times": {"this_property": ["r²SCAN single point with electric field gradients (60 atoms, 48 k-points): 99 s on 16 vCPUs (Intel Xeon)."]}}